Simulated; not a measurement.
{"formula": "PbAc2S4", "space_group": "I-42d", "property": "refractive index and optical absorption", "method": {"name": "r²SCAN+rVV10 by independent particles, moved to HSE06's gap, without excitons, local fields, phonons or spin–orbit coupling", "program": "dft", "known_error": "In our tests on 54 crystals with direct gaps over 1.2 eV, it missed the refractive index measured below the gap by 3% on average, while Abbe numbers were about a quarter too high, and absorption near the edge was often only half the measured."}, "notes": ["If p, d or f levels of Pb form a band edge, spin–orbit coupling mixes them, which can shrink the spread between polarisations.", "The onsets share the error of HSE06's gap. In our tests on 56 compounds of Tl, Pb or Bi, HSE06 without spin–orbit coupling missed the measured gap by 0.5 eV on average, and was usually too wide.", "Coordinates of k are in the reciprocal axes of the conventional cell.", "The remaining notes are on the crystal's structure and ground state.", "The gap in r²SCAN+rVV10 is typically 20 to 30% too narrow, by our tests.", "With spin–orbit coupling a gap in r²SCAN+rVV10 is usually too narrow, so it needn't be nearer the real one than the gap without."], "caution": "Some of these results are doubtful; see the notes after them.", "values": {"refractive_index_at_long_wavelengths": 2.72, "electronic_permittivity": 7.38, "refractive_index_at_589_nm": 2.91, "refractive_index_at_589_nm_by_polarisation": {"across c": 2.93, "along c": 2.88}, "birefringence_at_long_wavelengths": 0.038, "birefringence_at_589_nm": 0.053, "abbe_number": 11, "onset_of_direct_absorption_at_1_per_μm_eV": 3.2, "onset_above_band_gap_eV": 0.27, "onset_of_direct_absorption_at_10_per_μm_eV": 3.72, "direct_absorption_at_589_nm_per_μm": 0, "efficiency_of_an_ideal_solar_cell_0.5_μm_thick_by_direct_absorption_percent": 2.4}, "structure": {"cell": {"a": 8.988, "c": 8.978}, "sites": [["Pb", "4a", 0, 0, 0], ["Ac", "8d", 0.3642, 0.25, 0.125], ["S", "16e", 0.0745, 0.1754, 0.3037]], "relaxed_in": "r²SCAN+rVV10", "starting_structure": "a calculated one from the Alexandria database"}, "ground_state": {"method": "r²SCAN+rVV10", "program": "dft", "energy_above_hull_meV_per_atom": 0, "magnetic_order": "none"}, "notes_on_the_results": {"notes": ["Every transition is moved up by 0.46 eV, which makes the least direct gap 3.16 eV, as in HSE06. The band gap in HSE06 is 2.94 eV, and without phonons nothing is absorbed between the two.", "The transition across r²SCAN+rVV10's least direct gap, at a point near k = (0, 0, 0.34), is allowed: its Kane energy 2|p|²/m is 1.29 eV, as a mean over polarisations (1.9 across c and 0.00 along c). That is summed over the 2 transitions within about 0.03 eV of the lowest.", "Some polarisation reaches 1 per μm at 3.18 eV, and at 3.47 eV all of them do, a spread of 0.30 eV. By axis, it is first reached at 3.18 eV across c and 3.47 eV along c.", "Up to 10 eV, the mean ε₂, smoothed by 0.1 eV, has a peak of 17 at 4.9 eV.", "Sunlight (AM1.5G) offers 2.2 mA/cm² above the band gap of 2.94 eV, of which a film 500 nm thick on a mirror, with no reflection at its front, absorbs 1.0 by direct transitions. With only the radiative loss of a perfect absorber with that gap, a film's efficiency would be 2.4%.", "Spin–orbit coupling, which is left out, narrows the least direct gap by 0.39 eV, and may move the onsets by as much. A solar cell's efficiency could be far from this one."]}, "run_times": {"this_property": ["HSE06 single point with band energies (14 atoms, 3×3×3 k-mesh, bands at 6 k-points): 26 s on 32 vCPUs (AMD EPYC).", "r²SCAN+rVV10 single point with independent-particle optics, 2 runs (14 atoms, 4×4×4 k-mesh): 90 s (1 k-point for the optics, 77 empty bands) and 14 min (114 empty bands, k·p interpolation between the k-points) on 4 vCPUs (Intel Xeon).", "Together these used 74 vCPU-minutes."]}}